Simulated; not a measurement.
{"formula": "Hf4PtAl", "space_group": "I422", "property": "relaxed structure and formation energy", "method": {"name": "r²SCAN", "program": "dft", "known_error": "On alloys and other crystals with few anions or none in our tests, it missed measured formation enthalpies by 0.05 eV per atom and volumes by 1.5% on average. Its competing phases and elements may have used any of our builds. Put on one zero, their energies agreed within 0.13 meV per atom in nine of ten, but about one magnetic run in fifty ended in another state."}, "notes": ["A learned potential took the relaxation's first steps, and DFT finished it. No distortion of lower symmetry was looked for, except any that an order of spins or orbitals brings, so the crystal may be unstable against one.", "The values with spin–orbit coupling rest on a further run, with no atom moved. All the others leave it out.", "The hull is built from a list of measured and predicted phases of these elements, in the same method. Most of those were relaxed by a learned potential and then loosely by DFT, which in a few left the potential's cell as it was.", "In our tests the cohesive energies of 22 transition metals missed by 0.4 eV per atom on average, and a compound carries its elements' errors in proportion.", "The states at the Fermi level are averaged over about 0.1 eV.", "The formation energy is relative to hcp Hf, fcc Pt and fcc Al.", "Our list of phases has no other structure of this formula, so none was compared."], "structure": {"cell": {"a": 6.716, "c": 5.266}, "sites": [["Hf", "8j", 0.3444, 0.8444, 0.25], ["Pt", "2a", 0, 0, 0], ["Al", "2b", 0, 0, 0.5]], "relaxed_in": "r²SCAN", "before_relaxation": {"source": "a calculated one from the Alexandria database", "space_group": "I422", "cell": {"a": 6.755, "c": 5.25}, "sites": [["Hf", "8j", 0.3449, 0.8449, 0.25], ["Pt", "2a", 0, 0, 0], ["Al", "2b", 0, 0, 0.5]]}}, "values": {"formation_energy_eV_per_atom": -0.546, "energy_above_hull_meV_per_atom": 56, "cohesive_energy_eV_per_atom": 6.33, "band_gap_eV": 0.0, "states_at_fermi_level_per_eV_per_atom": 0.92, "unenhanced_sommerfeld_coefficient_mJ_per_K2_per_mol_of_atoms": 2.16, "density_g_per_cm3": 13.09, "volume_Å3_per_atom": 19.8, "magnetic_order": "none", "formation_energy_with_spin_orbit_eV_per_atom": -0.554, "band_gap_with_spin_orbit_eV": 0.0, "states_at_fermi_level_with_spin_orbit_per_eV_per_atom": 0.83, "dimensions_of_bonding": 3, "is_polar": false, "nearest_neighbours_Å": {"Pt–Al": 2.63, "Hf–Pt": 2.86}, "neighbours": {"Hf": "2 Pt at 2.86 Å, 2 Al at 2.86 Å and 11 Hf at 2.95 to 3.59 Å", "Pt": "2 Al at 2.63 Å and 8 Hf at 2.86 Å", "Al": "2 Pt at 2.63 Å and 8 Hf at 2.86 Å"}, "lowest_mixture_of_other_formulas": [{"formula": "Hf6PtAl2", "space_group": "P-62m", "share_of_atoms": 0.75, "formation_energy_eV_per_atom": -0.52, "structure_is_from": "the Materials Project"}, {"formula": "Hf2Pt", "space_group": "Fd-3m", "share_of_atoms": 0.25, "formation_energy_eV_per_atom": -0.846, "structure_is_by_analogy": true}], "energy_above_that_mixture_meV_per_atom": 56}, "notes_on_the_results": {"notes": ["No lower state came from starting with parallel or opposed spins."]}, "run_times": {"relaxation_and_ground_state": ["The learned potential PET-MAD, first guess at the structure, which DFT may not use (6 atoms): 10 s on 4 vCPUs (Intel Xeon).", "r²SCAN single point, 16 runs: from 8 s (6 atoms, 256 k-points, light settings) to 52 s (12 atoms, 128 k-points, spin-polarised, light settings) on 4 vCPUs (AMD EPYC), summing to 6.8 min.", "r²SCAN relaxation (6 atoms, 7×7×7 k-mesh, 5 steps): 17 s on 4 vCPUs (AMD EPYC).", "r²SCAN relaxation (6 atoms, 720 k-points, 4 steps): 11 s on 16 vCPUs (AMD EPYC).", "r²SCAN single point with band energies (6 atoms, 360 k-points, bands at 216 k-points): 31 s on 4 vCPUs (AMD EPYC).", "r²SCAN single point with density of states (6 atoms, 6×6×6 k-mesh, 12×12×12 k-mesh for the density of states): 22 s on 4 vCPUs (AMD EPYC).", "r²SCAN+SOC single point with density of states (6 atoms, 6×6×6 k-mesh, 12×12×12 k-mesh for the density of states): 26 s on 16 vCPUs (AMD EPYC).", "Together these used 43 vCPU-minutes."]}}